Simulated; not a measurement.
{"formula": "Li(H2SeO3)(HSeO3)", "space_group": "Pc", "property": "the band gap as a Kohn–Sham gap plus an explicit derivative discontinuity", "method": {"name": "the GLLB-SC potential, starting from the crystal as relaxed in r²SCAN", "program": "GPAW 26.7.0", "run_in": "GLLB-SC", "in_general": "Kuisma and colleagues' potential (2010) models exact exchange, and jumps when an electron is added. It runs self-consistently on the ground state's structure, in any antiferromagnetic order, without spin–orbit coupling. Against measured gaps (Tran and Blaha's list, 2017), at measured cells, ours err by 0.35 eV without bias for 29 common s–p semiconductors. They average 0.8 eV too high for 19 wide-gap insulators, and 0.9 too low for four copper(I) compounds. GPAW gives the levels and the discontinuity, and our own scripts find the band edges. Any check in JDFTx uses pseudopotentials from an atomic solver of our own, since it can't read GPAW's files."}, "values": {"band_gap_in_GLLB-SC_in_eV": 6.88, "excess_of_the_least_direct_gap_over_the_band_gap_in_GLLB-SC_in_eV": 0.09}, "structure": {"cell": {"a": 5.46, "b": 7.935, "c": 7.137, "beta": 122.91}, "sites": [["Li", "2a", 0, 0.2395, 0], ["H", "2a", 0.0072, 0.392, 0.6063], ["H", "2a", 0.4996, 0.2269, 0.5605], ["H", "2a", 0.9039, 0.1485, 0.3317], ["Se", "2a", 0.33, 0.1008, 0.7752], ["Se", "2a", 0.6149, 0.3935, 0.2282], ["O", "2a", 0.0764, 0.0247, 0.5226], ["O", "2a", 0.171, 0.2724, 0.8038], ["O", "2a", 0.4164, 0.2904, 0.3009], ["O", "2a", 0.5792, 0.2045, 0.7204], ["O", "2a", 0.8094, 0.2291, 0.1973], ["O", "2a", 0.9015, 0.4801, 0.4811]], "relaxed_in": "r²SCAN", "starting_structure": "a measured one, of the deuterated compound, from the Crystallography Open Database"}, "notes_on_the_results": {"notes": ["Band gap in GLLB-SC, by GPAW, on the structure that r²SCAN gave: 6.88 eV, indirect, from the zone-boundary point k = (0.5, 0, 0) to the zone-boundary point k = (0.5, 0.5, 0). The least direct gap is 6.97 eV, at a point near k = (0.5, 0.3, 0). Here k is in the reciprocal axes of the conventional cell.", "The Kohn–Sham levels lie 5.09 eV apart, and the derivative discontinuity raises the empty ones by 1.79 eV.", "Band gap in r²SCAN itself, by our DFT code in the ground state: 4.80 eV, indirect, from the zone-boundary point k = (0.5, 0, 0) to the zone-boundary point k = (0.5, 0.5, 0)."]}, "run_times": {"this_calculation": ["GPAW, GLLB-SC ground state and band-edge search (24 atoms, 40 k-points): 5.3 min on 16 vCPUs (AMD EPYC)."]}}